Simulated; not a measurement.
{"material": "amorphous Ni₄₄Pt₃₁P₂₅", "nominal_atomic_percent": {"Ni": 44.0, "P": 25.0, "Pt": 31.0}, "how_its_cells_were_made": "The learned potential PET-MAD-S 1.6 cooled 6 melts of about 100 atoms (starting temperature 1600 to 1800 K) at 17 to 19 K/ps, with its pressure corrected to DFT's, to 45% of their starting temperature, and then to 300 K in a few ps. VASP, in r²SCAN at one k-point, without spin, then relaxed each glass's atoms and volume at 0 K. So fast a quench leaves more disorder than a real glass has, and the composition may really crystallise or unmix.", "cell": "Number 1 of 6. One cell's values scatter about the glass's.", "atoms_in_the_cell": {"Ni": 43, "P": 24, "Pt": 30}, "structure": {"method": "A learned potential's quench, relaxed in r²SCAN by VASP.", "cubic_cell_side_angstrom": 10.747, "positions_angstrom": {"Ni": [[8.94, 10.32, 9.34], [8.09, 1.56, 2.27], [6.28, 9.69, 0.35], [6.63, 4.83, 10.45], [10.07, 0.67, 0.66], [7.06, 10.27, 5.35], [4.4, 9.9, 4.94], [1.88, 0.07, 6.03], [9.07, 5.74, 4.13], [9.58, 8.53, 7.44], [7.72, 7.83, 3.67], [8.01, 4.66, 6.26], [5.64, 1.7, 3.15], [10.63, 4.76, 6.1], [0.69, 10.37, 4.02], [3.96, 4.42, 8.76], [8.45, 1.3, 7.63], [1.9, 0.25, 1.84], [3.87, 1.55, 1.14], [4.41, 2.74, 6.96], [0.89, 3.95, 3.93], [8.21, 6.79, 0.11], [4.45, 2.18, 9.53], [4.36, 5.56, 2.85], [3.11, 6.7, 8.68], [1.72, 4.67, 1.49], [2.03, 8.69, 2.81], [4.84, 3.82, 4.64], [8.74, 9.18, 0.78], [7.09, 8.46, 8.96], [8.54, 2.19, 10.05], [10.12, 8.18, 4.86], [2.14, 3.43, 6.03], [3.94, 9.51, 1.27], [5.61, 9.49, 7.2], [3.21, 3.29, 2.82], [1.26, 6.4, 3.8], [0.22, 3.07, 10.52], [7.5, 7.86, 6.33], [10.53, 5.6, 0.2], [0.75, 1.94, 7.41], [3.59, 0.44, 7.93], [0.4, 9.35, 10.58]], "P": [[9.39, 8.17, 9.7], [1.66, 8.68, 5.0], [0.17, 9.62, 1.95], [10.37, 1.27, 9.18], [5.61, 3.75, 2.46], [5.92, 8.32, 4.86], [4.81, 8.07, 8.68], [8.73, 4.6, 10.07], [3.96, 0.22, 2.9], [3.65, 7.43, 2.0], [1.68, 2.43, 1.36], [2.47, 5.31, 10.28], [5.03, 0.69, 6.33], [9.41, 6.57, 6.13], [10.56, 5.23, 2.49], [4.37, 0.1, 10.23], [7.8, 0.46, 0.43], [1.04, 1.8, 5.02], [8.19, 1.15, 4.36], [7.04, 8.01, 1.58], [7.84, 9.9, 7.39], [5.83, 4.49, 6.63], [2.8, 4.91, 4.37], [2.67, 2.67, 8.24]], "Pt": [[5.93, 6.11, 8.29], [2.88, 9.18, 9.62], [6.23, 6.01, 4.84], [4.22, 4.2, 0.53], [5.25, 7.26, 0.22], [1.29, 4.62, 8.41], [3.49, 1.58, 4.7], [8.97, 10.01, 3.22], [9.07, 3.8, 1.48], [6.4, 0.51, 9.09], [1.1, 6.91, 6.41], [10.0, 7.44, 2.3], [10.71, 1.85, 2.84], [1.93, 1.19, 10.0], [6.05, 9.78, 2.92], [6.6, 3.23, 8.45], [3.08, 8.75, 6.9], [6.97, 5.73, 2.15], [8.68, 6.25, 8.33], [1.81, 7.24, 0.64], [3.7, 7.45, 4.42], [7.6, 3.65, 3.79], [6.73, 2.15, 5.88], [9.52, 3.61, 8.13], [0.61, 7.28, 8.98], [0.67, 10.14, 8.12], [9.71, 10.57, 5.94], [3.67, 5.51, 6.45], [6.33, 2.45, 0.63], [9.63, 2.58, 5.48]]}}, "density": {"method": "The volume that VASP's r²SCAN gave after the learned potential's quench.", "known_error": "Against 31 measured amorphous metals it was 3% high on average, and its root-mean-square error in a change was 9%.", "g_per_cm3": 12.2}, "resistivity": {"method": "Calculated by the Kubo–Greenwood formula, in r²SCAN without spin, by our plane-wave PAW DFT code, at 500 eV on a shifted 3×3×3 mesh. The formula's delta function is broadened to a half-width of 0.1 eV at 1/e of its height. The conductivity is averaged over the axes. The structure is VASP's relaxed one, with no thermal motion, so the temperature enters only by the Fermi function. Spin–orbit coupling, localisation beyond the cell, and a real sample's impurities, voids and surfaces are left out.", "known_error": "It narrowly missed our bar on 93 measured amorphous metals with under 40% of Mn, Fe and Co. It was about 10% low on average, and the root-mean-square error of the logarithm was 26% (32% among films), against 53% for one constant. By a split made afterwards, the 71 that are based on transition metals give 21% against 28%, with 83% of clearly different pairs in the right order, where our bar is 85%. All ten that measure over 300 µΩ cm came out at 0.4 to 0.7 of that. Only one of the 93 held nitrogen, and none was a boride or phosphide of an early transition metal.", "cautions": ["Some of these results are doubtful; see the notes after them."], "at_300_k_microohm_cm": 131.0, "at_other_broadenings_microohm_cm": {"0.05 eV": 141.0, "0.2 eV": 143.0, "0.4 eV": 150.0}, "notes_on_the_results": {"cautions": ["In this cell, the program found no broadening at which the conductivity is level at 300 K.", "Among the checked alloys that were calculated at 100 to 200 µΩ cm, one constant did as well as this method (22%), so a small difference from another such alloy may not be real."]}}, "density_of_states": {"method": "Our sums over the same levels, in r²SCAN without spin, by our plane-wave PAW DFT code, each broadened by exp(−x²/s²) with s = 0.15 eV, and counting both spins.", "known_error": "It wasn't checked against measurements. A measured Sommerfeld coefficient is larger than the bare one, by the electrons' coupling to vibrations and spins.", "at_the_fermi_level_per_ev_and_atom": 0.52}, "run_times": ["r²SCAN ground state and Kubo–Greenwood sums in our DFT code (97 atoms): 205 s on 16 vCPUs (AMD EPYC)."]}